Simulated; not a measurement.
{"formula": "BaLaAu2Sn2", "space_group": "P-3m1", "property": "Mössbauer parameters", "of": {"nucleus": "119Sn"}, "method": {"name": "r²SCAN", "program": "dft", "known_error": "In our tests its isomer shifts missed 27 measured ones by 0.12 mm/s on average, and its splittings were typically a quarter off, and too large for tin(II)."}, "notes": ["The parameters are for atoms at rest. Velocities are for the γ ray of 23.87 keV. The splitting has the sign of eQVzz, for the excited level's tabulated quadrupole moment Q of −132 mb (Stone, IAEA, INDC(NDS)-0833, 2021).", "The hyperfine field rests on the calculated magnetic order, leaves out its orbital and dipolar parts, and isn't given as a value. At Sb in Pd₂MnSb it was 15% too large (Phys. Rev. C 13, OSTI 7362589).", "The isomer shift is against CaSnO₃ or SnO₂, from the density at the nucleus by a straight line that is fitted to the measured shifts of 27 sites. How well it ranks similar crystals hasn't been tested.", "Spin–orbit coupling is left out, which can move the gradients at and beside Au and Sn. In our tests it moved some heavy elements' by next to nothing, and Bi's in Bi₂Se₃ by over half.", "The gradients are those of the magnetic state, whose order, uneven filling of the orbitals or slight distortion can give a site a gradient or an asymmetry that the structure's symmetry forbids."], "caution": "Some of these results are doubtful; see the notes after them.", "values": {"sites": {"Sn": {"isomer_shift_mm_per_s": 1.88, "quadrupole_splitting_mm_per_s": -0.06, "contact_hyperfine_field_T": null}}}, "structure": {"cell": {"a": 4.801, "c": 8.738}, "sites": [["Ba", "1a", 0, 0, 0], ["La", "1b", 0, 0, 0.5], ["Au", "2d", "1/3", "2/3", 0.2902], ["Sn", "2d", "1/3", "2/3", 0.7242]], "relaxed_in": "r²SCAN", "starting_structure": "a calculated one from the Alexandria database"}, "ground_state": {"method": "r²SCAN", "program": "dft", "energy_above_hull_meV_per_atom": 15, "magnetic_order": "ferromagnetic", "kind_of_order_is_decided_in_this_method": false}, "notes_on_the_results": {"notes": ["At Sn, a coarser mesh of k-points changes the quadrupole splitting by 0.03 mm/s.", "So its gradient, in 10²¹ V/m², isn't given as a value: Vzz = +0.69 along c and η = 0.", "At Sn the calculation gives a contact hyperfine field of +1.2 T, counted as positive along the crystal's net spin moment.", "By Löwdin's projections, Sn's valence shell holds 1.45 s and 3.19 p electrons, of which the p orbital along the axis of Vzz holds 1.08 electrons, and the two across it 1.06 each on average. These counts move charge from anions to cations, so they compare only between sites with like neighbours, and to about 0.03 electron. In our tests an imbalance of under 0.2 electron followed the gradient poorly. In a few test crystals an s electron was worth about +3.6 mm/s of shift, and a p electron −0.4.", "The remaining notes are on the crystal's structure and ground state.", "The magnetic order is undecided, since a rougher run with opposed spins, which are slight within the atomic spheres, ended near or below parallel spins and wasn't followed up. DFT often gives a metal weak moments that the real one lacks, so this one's may not be real."]}, "run_times": {"this_property": ["r²SCAN single point with electric field gradients, 2 runs (6 atoms, spin-polarised): 38 s (1,352 k-points) and 74 s (2,890 k-points) on 16 vCPUs (AMD EPYC).", "r²SCAN single point (6 atoms, 576 k-points, spin-polarised): 60 s on 4 vCPUs (AMD EPYC).", "Together these used 34 vCPU-minutes."]}}